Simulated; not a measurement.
{"property": "binding energies and charge levels of a defect pair", "host": "zinc-blende AlAs", "formula": "AlAs", "space_group": "F-43m", "defect": "C on a site of As next to an interstitial H", "symbol": "C_As–H_i", "method": "The defects' values and the gaps are calculated by DFT, and not measured. The main ones are the hybrid HSE06's, with r²SCAN's beside them where those were obtained. The program is the DFT code, a plane-wave PAW code, at 420 eV, with one mean-value k-point in each supercell. In every functional the cell is held at r²SCAN's lattice, and the host's sites and the distances between them are r²SCAN's. At each charge r²SCAN relaxed many starts in the small cell (sites, bonds made or broken, spins and random moves), and the best of those in the main cell. HSE06 then relaxed the best few at the charges that might be stable, with further starts where a carrier might settle on one atom. In the main cell the lowest states' energies add r²SCAN's change from that k-point to a 2×2×2 mesh. Charged cells have Kumagai and Oba's correction (Phys. Rev. B 89, 195205), by our own code, with the static permittivity. Band edges are the perfect crystal's in the same functional, a hybrid's from a coarse mesh plus r²SCAN's change to a fine one, and they aren't shifted to the measured gap. As a check of the size, r²SCAN's lowest structures were relaxed again in the large cell. There is no spin–orbit coupling, dispersion term or vibrational energy. Each run's spin is collinear and fixed. Open shells with no net spin were tried only on dangling bonds in a covalent crystal, or where some moments had turned over by themselves. Holes on separate anions were mostly tried only with parallel spins, so their net spin is undecided.", "known_error": "Against 60 measured levels of pairs, most of them in Si and none a deep one in an oxide, this method's HSE06 missed by 0.09 eV on average and by at most 0.42, so close levels or spins may be in the wrong order, and 14 of the 60 came out metastable or at or beyond a band's edge. Against 18 measured binding energies HSE06 missed by 0.21 eV on average and by at most 0.74, nearly always binding too strongly. Other functionals' values weren't checked against measurements. Levels in wide-gap oxides and nitrides are probably less sure, since they move with the share of exact exchange. The large cell moved about 95% of r²SCAN's levels and bindings by 0.09 eV or less, though it tends to move a layered host's further. Searching 61 defects again, with three times the random moves, found a lower state in HSE06 for 5 of them, by 0.2 to 0.5 eV, and at 7 of 183 stable charges.", "definitions": "The two parts are nearest neighbours of their kinds of site, and an interstitial lies beside its partner or on an atom beside it. A binding energy is the separate parts' energy less the pair's, so it's positive where they attract. At a fixed charge the parts share it in the cheapest way that their counted states allow, which may leave a hole (h⁺) or an electron (e⁻) to the crystal. At a given Fermi level each has its own stable charge, and electrons come and go at that level. A neutral defect is the lowest of its neutral state and its charged ones with their carriers given to the crystal, at the band's edge or self-trapped. Each charge has the lowest sites, shape and spin that were found for it, so a level may join states on unlike sites. Levels are thermodynamic. Stable charges, structures and unlabelled values are HSE06's. A level at or just beyond an edge is of a localised state, and may lie inside the real gap, above all where HSE06's is too narrow. Another functional's values are for the same charges, from its own valence band, and may lie outside its own gap. They're left out where no such state was obtained in it, or its lowest isn't counted. A state isn't counted if a carrier has over 30% of its weight spread on the far half of the atoms, so shallow, hydrogen-like levels are missing, and such a donor or acceptor shows as charged across the gap. Nor is one in which the host breaks down at an extreme charge, by joining its anions with more holes than the parts bring or by further atoms leaving their sites, though most that have a milder charge's shape do count, as do most pairs with v_O at +2. Such states weren't searched in full. A state's energy is its cell's less the perfect cell's, with its electrons exchanged at the valence band's top and no reservoir for its atoms. Its nearest atoms are in Å from its middle. An atom's moment is the spin in its share of the cell, which can be a neighbour's dangling bond's. A small v is a vacancy.", "notes_with_values_in_HSE06_unless_they_name_another_method": [], "band_gap_eV": {"HSE06": 2.09, "r2SCAN": 1.82}, "binding_energies": {"at_fixed_charge": [{"reaction": "C_As(-1) + H_i(+1) → C_As–H_i(0)", "binding_eV": {"HSE06": 1.22, "r2SCAN": 1.19, "r2SCAN_in_the_large_cell": 1.17}}, {"reaction": "C_As(-1) + H_i(-1) → C_As–H_i(-2)", "binding_eV": {"HSE06": -0.02, "r2SCAN": 0.01, "r2SCAN_in_the_large_cell": 0.0}}], "by_fermi_level_in_HSE06": [{"fermi_level": "the valence band's top", "reaction": "C_As(-1) + H_i(+1) → C_As–H_i(0)", "binding_eV": {"HSE06": 1.22}}, {"fermi_level": "mid-gap", "reaction": "C_As(-1) + H_i(-1) → C_As–H_i(0) + 2 e⁻", "binding_eV": {"HSE06": 1.2}}, {"fermi_level": "the conduction band's bottom", "reaction": "C_As(-1) + H_i(-1) → C_As–H_i(-2)", "binding_eV": {"HSE06": -0.02}}], "between_neutral_defects_in_HSE06": {"binding_eV": {"HSE06": 2.82}, "with_their_carriers_in_the_crystal": ["C_As(-1)"]}}, "stable_charges_in_HSE06": [0, -2], "charge_transition_levels": [{"transition": "(0/-2)", "above_valence_band_eV": {"HSE06": 1.65, "r2SCAN": 1.41, "r2SCAN_in_the_large_cell": 1.4}, "below_conduction_band_in_HSE06_eV": 0.44}], "levels_of_metastable_charges_between": [{"transition": "(0/-1)", "above_valence_band_eV": {"HSE06": 2.03, "r2SCAN": 1.79}, "below_conduction_band_in_HSE06_eV": 0.06}, {"transition": "(-1/-2)", "above_valence_band_eV": {"HSE06": 1.28, "r2SCAN": 1.02}, "below_conduction_band_in_HSE06_eV": 0.81}], "parts_alone": {"C_As": {"stable_charges_in_HSE06": [-1], "charge_transition_levels": []}, "H_i": {"stable_charges_in_HSE06": [1, -1], "charge_transition_levels": [{"transition": "(+1/-1)", "above_valence_band_eV": {"HSE06": 1.04, "r2SCAN": 0.81, "r2SCAN_in_the_large_cell": 0.82}, "below_conduction_band_in_HSE06_eV": 1.05}], "levels_of_metastable_charges_between": [{"transition": "(+1/0)", "above_valence_band_eV": {"HSE06": 1.6, "r2SCAN": 1.32, "r2SCAN_in_the_large_cell": 1.32}, "below_conduction_band_in_HSE06_eV": 0.49}, {"transition": "(0/-1)", "above_valence_band_eV": {"HSE06": 0.47, "r2SCAN": 0.31, "r2SCAN_in_the_large_cell": 0.31}, "below_conduction_band_in_HSE06_eV": 1.62}]}}, "states": [{"method": "HSE06, with r²SCAN's change to the finer mesh in its energy", "charge": 0, "stable_for_fermi_levels_eV": [0.0, 1.65], "net_spin_μB": 0, "structure": "One C lies 0.33 Å from a 4-fold site of As, with 1 H at 1.12 Å and 3 Al at 2.01 Å. One H lies between the sites, with 1 C at 1.12 Å and 4 Al at 2.17 to 2.53 Å. Those two atoms are 1.12 Å apart.", "energy_eV": {"HSE06": 4592.695}, "of_which_Kumagai_Oba_correction_eV": 0, "nearest_atoms": ["C -0.32 -0.32 0.32", "H 0.32 0.32 -0.32", "Al -1.40 -1.40 -0.99", "Al -1.40 0.99 1.40", "Al 0.99 -1.40 1.40", "Al 1.57 1.58 -1.58"], "next_state_found": {"method": "HSE06", "higher_by_eV": {"HSE06": 0.62}, "net_spin_μB": 0, "structure": "One C lies on a 4-fold site of As, with 4 Al at 1.95 to 2.03 Å. One H lies between the sites, with 1 As at 1.53 Å. Those two atoms are 3.31 Å apart. Of the host's other atoms, these have drawn apart: As–Al from 2.46 to 3.43 Å."}}, {"method": "HSE06, with r²SCAN's change to the finer mesh in its energy", "charge": -1, "stable_for_fermi_levels_eV": null, "net_spin_μB": 1, "structure": "One Al lies between the sites, with 3 As at 2.41 to 2.42 Å and 1 H at 2.75 Å. One C lies 0.33 Å from a 4-fold site of As, with 1 H at 1.11 Å and 3 Al at 1.99 Å. One H lies between the sites, with 1 C at 1.11 Å and 4 Al at 2.49 to 2.75 Å. A 4-fold site of Al is empty, 1.06 Å from the Al, 2.79 Å from the C and 1.69 Å from the H. Its largest moments, in μB, are 0.35 on Al.", "energy_eV": {"HSE06": 4594.726}, "of_which_Kumagai_Oba_correction_eV": 0.145}, {"method": "HSE06, with r²SCAN's change to the finer mesh in its energy", "charge": -2, "stable_for_fermi_levels_eV": [1.65, 2.09], "net_spin_μB": 0, "structure": "One H lies between the sites, with 2 Al at 1.81 Å. One C lies on a 4-fold site of As, with 4 Al at 1.97 to 2.02 Å. Those two atoms are 2.59 Å apart. Of the host's other atoms, these have drawn together: Al–Al from 4.01 to 2.81 Å.", "energy_eV": {"HSE06": 4596.004}, "of_which_Kumagai_Oba_correction_eV": 0.527, "nearest_atoms": ["H 1.30 0.00 0.00", "C -1.30 0.00 0.00", "Al 0.15 0.99 -0.99", "Al 0.15 -0.99 0.99", "Al -2.40 -1.15 -1.15", "Al -2.40 1.15 1.15", "Al 2.98 -1.42 -1.42", "Al 2.98 1.42 1.42", "As 1.58 -2.83 0.00", "As 1.58 0.00 2.83", "As 1.58 0.01 -2.83", "As 1.58 2.83 -0.01", "As 4.44 0.00 0.00"]}], "search": {"charges_tried": [-4, -3, -2, -1, 0, 1, 2], "r2SCAN_relaxations_in_the_small_cell": 343, "r2SCAN_relaxations_in_the_main_cell": 22, "HSE06_relaxations": 7}, "host_crystal": {"lattice": "relaxed in r²SCAN", "primitive_cell_Å": ["2.8390 -2.8390 0.0000", "-2.8390 0.0000 -2.8389", "2.8390 2.8390 0.0000"], "atoms_Å": ["Al 0.0000 0.0000 0.0000", "As 1.4195 -1.4195 -1.4195"], "static_permittivity_in_r2SCAN_xx_yy_zz": [10.2, 10.2, 10.2], "supercells": {"small": {"atoms": 64, "nearest_image_Å": 11.4}, "main": {"atoms": 216, "nearest_image_Å": 17.0, "matrix": [[-3, -6, -3], [-3, 0, 3], [-3, 0, -3]], "k_point": [0.23, -0.23, -0.25]}, "large": {"atoms": 512, "nearest_image_Å": 22.7}}}, "run_times": ["search of many r²SCAN relaxations, four at a time, in the small cell, 11 runs (64 to 65 atoms): 532 to 2,081 s each on 16 vCPUs (AMD EPYC).", "r²SCAN relaxation, in the main cell, 23 runs: 5 to 13 s each on one H100.", "HSE06 band edges, in the primitive cell (2 atoms): 7 s on 32 vCPUs (AMD EPYC).", "r²SCAN band edges, in the primitive cell, 2 runs (2 atoms): 5 to 24 s each on 32 vCPUs (AMD EPYC).", "HSE06 relaxation, in the main cell, 8 runs: 11 to 41 s each on one H100.", "r²SCAN single point, in the main cell on 2×2×2 k-points, 11 runs: 8 to 19 s each on one H100.", "r²SCAN single point, in the main cell, 3 runs: 4 to 6 s each on one H100.", "r²SCAN relaxation, in the large cell, 3 runs: 11 to 17 s each on one H100."]}